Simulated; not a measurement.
{"subject": "Segregation of Si to the coincidence interface of Cu(111) with two sheets of graphene", "series": ["Guests at the coincidence interface of Cu(111) with two sheets of graphene, in which the guest changes", "Si at the interfaces of Cu (fcc), in which the other material or the faces that meet changes"], "method": "Plane-wave PAW r²SCAN+rVV10, at a cutoff of 450 eV, with no spin–orbit coupling, zero-point energy or entropy. The periodic cell has 136 sites and one guest for every 0.66 nm² of the interface, 8.7 Å from its images. Its size is fixed, and its second interface, whose atoms are held, is 15.5 Å away across the Cu. The learned potential PET-MAD proposed forms at the interface from 64 starts. r²SCAN+rVV10 relaxed 7 of those forms, mostly the likeliest to be lowest. The perfect crystal, in a cell of 108 sites, was searched likewise. The starts had the guest both on sites and in holes, and an atom that it replaces goes to the perfect crystal. A guest beside a vacancy wasn't tried, and a large one may lie lower there. Nor was it tried on the sites of the C or inside that, where it may lie lower. Relaxations ran to 0.015 eV/Å, looser than the program's default, on 6 k-points with a Gaussian smearing of 0.25 eV. Each energy is a single point on 36 k-points, at a smearing of 0.15 eV, with a search for lower electronic states, extrapolated to no smearing. In those the program solves a few k-points and interpolates to the rest, which isn't its default, and the search's trials take a coarser mesh. The other cells' meshes are about as dense. The other methods are such single points on r²SCAN+rVV10's lowest structures, scaled to their own volume of Cu: rev-vdW-DF2 (390 eV, lengths × 1.0138) and RPBE+D4 (390 eV, lengths × 0.998). Neighbours are an element's atoms up to 1.25 times as far as its nearest. A segregation energy is a form's energy less that of the guest's lowest form in the perfect crystal, so a negative one means that the interface binds it. Whether the guest would dissolve or precipitate isn't tested.", "known_errors": "In our tests on 6 cases at interfaces, twice the area moved the lowest segregation energy by 0.04 eV on average (8% of the mean size, and at most 0.11 eV), and the change in the work of separation by 0.07 eV on average (8% of the mean size, and at most 0.18 eV). Harder searches on other potentials found a form over 0.05 eV lower, in the bulk or at the interface, in none of 20 random cases, and on the faces in 4 of 20. None of those tests had a compound wire or SiO2. ", "lab_check": "Too few measurements could be compared to pass or fail our segregation energies at interfaces. Against the only one, a loosely measured enthalpy at Al's interface with Al₂O₃, r²SCAN bound the guest too weakly, by 57% of the measured size.", "clean_interface": {"method": "r²SCAN+rVV10", "surface_cells_of_wire_and_partner": [12, 13], "angle_between_their_shortest_lattice_vectors_deg": 16.1, "wire_strain_percent": 0, "partner_principal_strains_percent": [-1.5, -1.5], "wire_thickness_A": 15.5, "partner_thickness_A": 6.6, "wire_atoms_in_a_full_layer": 12, "wire_atoms_added_at_the_interface": 0, "wires_outer_layers": [{"atoms": 12, "spacing_from_the_partners_first_layer_A": 3.26}], "pairs_across_the_interface": {"Cu-C": {"shortest_A": 3.28}}, "work_of_separation_J_m2": 0.49, "work_of_parting_one_layer_within_the_wire_J_m2": 3.25, "found_by": "learned potentials' searches over translations and the number of the wire's atoms, with the lowest forms relaxed in r²SCAN+rVV10. The orientation and termination were chosen, and the interface was kept sharp."}, "in_the_perfect_crystal": [{"form": "in place of Cu", "r²SCAN+rVV10": {"site_without_the_guest": {"neighbours": "12 Cu at a mean 2.52 Å", "Voronoi_volume_A3": 11.3}, "guest_to_neighbours_A": {"Cu": [2.51, 2.51, 2.51, 2.51, 2.51, 2.51, 2.51, 2.51, 2.51, 2.51, 2.51, 2.51]}, "guest_Voronoi_volume_A3": 11.2, "largest_move_of_the_host_A": 0.02, "guest_Bader_charge_e": 0.13, "guest_Hirshfeld_moment_muB": 0.0}, "rev-vdW-DF2": {"guest_Hirshfeld_moment_muB": 0.0}, "RPBE+D4": {"guest_Hirshfeld_moment_muB": 0.0}}], "at_the_interface": [{"form": "in place of Cu, 1.6 Å from the plane (the roomiest site)", "such_places_per_nm2": 4.56, "r²SCAN+rVV10": {"site_without_the_guest": {"neighbours": "9 Cu at a mean 2.51 Å and 8 C at a mean 3.72 Å", "Voronoi_volume_A3": 14.2}, "guest_to_neighbours_A": {"Cu": [2.49, 2.49, 2.49, 2.49, 2.49, 2.49, 2.5, 2.5, 2.5], "C": [3.36, 3.5, 3.65, 3.74, 3.89, 3.99, 4.03, 4.14]}, "guest_Voronoi_volume_A3": 14.1, "largest_move_of_the_host_A": 0.08, "guest_Bader_charge_e": 0.03, "guest_Hirshfeld_moment_muB": 0.0, "segregation_energy_eV": -0.4}, "rev-vdW-DF2": {"guest_Hirshfeld_moment_muB": 0.0}, "RPBE+D4": {"guest_Hirshfeld_moment_muB": 0.0}}, {"form": "in place of Cu, 1.6 Å from the plane", "such_places_per_nm2": 4.56, "r²SCAN+rVV10": {"site_without_the_guest": {"neighbours": "9 Cu at a mean 2.51 Å and 8 C at a mean 3.72 Å", "Voronoi_volume_A3": 14.2}, "guest_to_neighbours_A": {"Cu": [2.49, 2.49, 2.49, 2.49, 2.49, 2.49, 2.5, 2.5, 2.5], "C": [3.37, 3.49, 3.66, 3.76, 3.88, 3.98, 4.02, 4.13]}, "guest_Voronoi_volume_A3": 14.1, "largest_move_of_the_host_A": 0.09, "guest_Bader_charge_e": 0.03, "guest_Hirshfeld_moment_muB": 0.0, "segregation_energy_eV": -0.39}}, {"form": "in place of Cu, 1.6 Å from the plane", "such_places_per_nm2": 4.56, "r²SCAN+rVV10": {"site_without_the_guest": {"neighbours": "9 Cu at a mean 2.51 Å and 8 C at a mean 3.69 Å", "Voronoi_volume_A3": 14.2}, "guest_to_neighbours_A": {"Cu": [2.48, 2.49, 2.49, 2.49, 2.49, 2.49, 2.5, 2.5, 2.51], "C": [3.41, 3.45, 3.69, 3.75, 3.89, 3.94, 3.97, 4.0]}, "guest_Voronoi_volume_A3": 14.1, "largest_move_of_the_host_A": 0.11, "guest_Bader_charge_e": 0.03, "guest_Hirshfeld_moment_muB": 0.0, "segregation_energy_eV": -0.39}}, {"form": "in place of Cu, 1.6 Å from the plane", "such_places_per_nm2": 4.56, "r²SCAN+rVV10": {"site_without_the_guest": {"neighbours": "9 Cu at a mean 2.51 Å and 8 C at a mean 3.70 Å", "Voronoi_volume_A3": 14.2}, "guest_to_neighbours_A": {"Cu": [2.49, 2.49, 2.49, 2.49, 2.49, 2.49, 2.5, 2.5, 2.5]}, "guest_Voronoi_volume_A3": 14.1, "largest_move_of_the_host_A": 0.1, "guest_Bader_charge_e": 0.03, "guest_Hirshfeld_moment_muB": 0.0, "segregation_energy_eV": -0.38}}, {"form": "in place of Cu, 3.7 Å from the plane (the tightest site)", "such_places_per_nm2": 4.56, "r²SCAN+rVV10": {"site_without_the_guest": {"neighbours": "12 Cu at a mean 2.51 Å", "Voronoi_volume_A3": 11.2}, "guest_to_neighbours_A": {"Cu": [2.49, 2.49, 2.5, 2.5, 2.5, 2.5, 2.51, 2.51, 2.51, 2.51, 2.51, 2.51]}, "guest_Voronoi_volume_A3": 11.1, "largest_move_of_the_host_A": 0.07, "guest_Bader_charge_e": 0.16, "guest_Hirshfeld_moment_muB": 0.0, "segregation_energy_eV": 0.14}}, {"form": "in place of Cu, 3.7 Å from the plane", "such_places_per_nm2": 4.56, "r²SCAN+rVV10": {"site_without_the_guest": {"neighbours": "12 Cu at a mean 2.51 Å", "Voronoi_volume_A3": 11.2}, "guest_to_neighbours_A": {"Cu": [2.49, 2.49, 2.5, 2.5, 2.5, 2.5, 2.51, 2.51, 2.51, 2.51, 2.51, 2.51]}, "guest_Voronoi_volume_A3": 11.1, "largest_move_of_the_host_A": 0.09, "guest_Bader_charge_e": 0.16, "guest_Hirshfeld_moment_muB": 0.0, "segregation_energy_eV": 0.15}}], "lowest_form": {"segregation_energy_eV": {"r²SCAN+rVV10": -0.4, "rev-vdW-DF2": -0.33, "RPBE+D4": -0.3}, "agreement": "The methods agree on the sign. In r²SCAN+rVV10, rev-vdW-DF2 and RPBE+D4 the interface binds the guest. They span 0.10 eV, or 25% of the largest."}, "cohesion": {"method": "The cell is parted between its two materials by 13 Å of vacuum, with a dipole correction, and relaxed. The change in the work of separation is the guest's energy on the faces less that in its lowest form at the interface (Rice and Wang's measure), so a positive one strengthens it and a negative one embrittles it. This is ideal brittle parting, with no plasticity, and it matters only as far as the guest gathers there. r²SCAN+rVV10 relaxed 3 of the potential's forms on the faces. The two materials stay joined at the cell's second interface.", "lab_check": "This sort missed its lab check, of the sign of a guest's effect on adhesion. With the guest in the lowest form that counted on either face, r²SCAN (in some cases r²SCAN+rVV10) had the right sign in 12 of 13 cases where it lowers a measured adhesion, and in 6 of 11 where it raises one (3 of 11 before we found values on oxides' faces unsound, and stopped counting them). With the guest kept on the wire's face those were 9 of 13 and 9 of 11. Most of the measurements are loose, and a bare face can be far more reactive than a real one.", "with_the_guest_on_the_face_of_the_wire": {"form": "in place of Cu, in the outermost plane of the face of Cu", "r²SCAN+rVV10": {"site_without_the_guest": {"neighbours": "9 Cu at a mean 2.51 Å"}, "guest_to_neighbours_A": {"Cu": [2.49, 2.49, 2.49, 2.49, 2.49, 2.49, 2.54, 2.54, 2.54]}, "largest_move_of_the_host_A": 0.16, "guest_Bader_charge_e": 0.02, "guest_Hirshfeld_moment_muB": 0.0, "change_in_work_function_eV": -0.01, "segregation_energy_eV": -0.46}, "rev-vdW-DF2": {"guest_Hirshfeld_moment_muB": 0.0}, "RPBE+D4": {"guest_Hirshfeld_moment_muB": 0.0}, "change_in_work_of_separation_eV_per_guest": {"r²SCAN+rVV10": -0.07, "rev-vdW-DF2": -0.02, "RPBE+D4": -0.09}, "at_this_coverage": {"r²SCAN+rVV10": {"J_m2": -0.02, "percent_of_the_clean_work": -3.5}}, "agreement": "In r²SCAN+rVV10 and RPBE+D4 it lowers the work of separation of the interface. In rev-vdW-DF2 the value is within 0.05 eV of zero. They span 0.07 eV, or 78% of the largest."}, "with_the_guest_on_the_face_of_the_other_material": {"form": "added, 2.4 Å beyond the outermost plane of the face of C", "r²SCAN+rVV10": {"guest_to_neighbours_A": {"C": [2.27, 2.28]}, "largest_move_of_the_host_A": 0.2, "guest_Bader_charge_e": 0.33, "guest_Hirshfeld_moment_muB": 1.2, "change_in_work_function_eV": 0.13, "segregation_energy_eV": 4.67}, "rev-vdW-DF2": {"guest_Hirshfeld_moment_muB": 1.14}, "RPBE+D4": {"guest_Hirshfeld_moment_muB": 1.16}, "change_in_work_of_separation_eV_per_guest": {"r²SCAN+rVV10": 5.07, "rev-vdW-DF2": 4.54, "RPBE+D4": 5.02}, "at_this_coverage": {"r²SCAN+rVV10": {"J_m2": 1.23, "percent_of_the_clean_work": 251.7}}, "agreement": "The methods agree on the sign. In r²SCAN+rVV10, rev-vdW-DF2 and RPBE+D4 it raises the work of this parting, which isn't the easiest. They span 0.53 eV, or 10% of the largest."}}, "structure": {"about": "The lowest form at the interface, relaxed in r²SCAN+rVV10, in Å, from the guest outwards. The interface is normal to z.", "cell": [[7.552, 4.36, 0.0], [-7.552, 4.36, 0.0], [0.0, 0.0, 22.1]], "atoms": "Si 0.00 0.00 0.00; Cu 1.24 2.15 0.03; Cu -1.24 2.15 0.03; Cu 1.24 -2.16 0.03; Cu -1.25 -2.15 0.02; Cu 2.49 0.00 0.03; Cu -2.49 0.00 0.03; Cu 1.25 0.72 -2.04; Cu -1.25 0.72 -2.04; Cu 0.00 -1.45 -2.04; C -0.37 0.07 3.34; C 0.98 0.41 3.33; Cu 0.00 2.91 -2.03; Cu 2.52 -1.46 -2.03; Cu -2.53 -1.46 -2.03; C -0.76 -1.27 3.33; C -1.34 1.08 3.32; C 1.95 -0.60 3.32; C 1.37 1.75 3.31; C 0.21 -2.28 3.31; C 1.56 -1.94 3.30; C -0.95 2.42 3.30; C -2.12 -1.61 3.32; C 0.40 2.75 3.30; Cu 2.51 2.90 -2.01; C -2.70 0.74 3.30; Cu -2.51 2.90 -2.01; Cu 3.77 0.72 -2.01; Cu -3.77 0.72 -2.01; Cu 1.26 -3.63 -2.01; Cu -1.26 -3.63 -2.01; Cu -0.01 1.45 -4.09; Cu 1.26 -0.74 -4.09; Cu -1.27 -0.74 -4.09; Cu 0.00 4.36 0.01; Cu 3.78 2.18 0.01; Cu -3.78 2.18 0.02; C -3.08 -0.60 3.31; C 3.31 -0.26 3.31; C 2.72 2.08 3.30; C -0.18 -3.62 3.30; Cu 2.51 1.45 -4.07; Cu -2.53 1.45 -4.07; Cu -0.01 -2.92 -4.07; Cu 5.04 0.00 0.01; Cu -5.04 0.00 0.02; C 3.69 1.08 3.31; C -3.67 1.75 3.29; C 4.27 -1.27 3.30; Cu 1.25 3.63 -4.06; Cu -1.27 3.63 -4.06; Cu 3.77 -0.73 -4.06; Cu -3.78 -0.73 -4.06; C -4.44 -0.94 3.29; Cu 0.00 -0.01 -6.13; C -5.02 1.41 3.29; C 5.05 1.41 3.31; C -5.41 0.07 3.29; C 5.63 -0.94 3.30; Cu 1.26 2.18 -6.12; Cu -1.26 2.18 -6.12; Cu 2.52 0.00 -6.12; Cu -2.52 0.00 -6.13; Cu 1.26 -2.19 -6.12; Cu 5.03 1.44 -4.06; Cu -1.26 -2.19 -6.13; Cu -5.04 1.45 -4.06; C 0.96 0.44 6.58; C 0.57 -0.91 6.59; C -0.01 1.44 6.58; C -0.78 -1.24 6.59; C -1.36 1.11 6.58; C -1.75 -0.23 6.59; C 6.02 0.41 3.30; C 2.32 0.77 6.59; C 1.54 -1.91 6.59; C 0.38 2.78 6.58; C -1.17 -2.58 6.59; C -2.33 2.11 6.59; C -3.10 -0.57 6.59; C 3.28 -0.24 6.59; C 2.90 -1.58 6.59; C 2.70 2.11 6.59; C 1.16 -3.25 6.59; C 1.74 3.12 6.59; Cu 0.00 4.35 -6.12; C -0.20 -3.59 6.59; Cu 3.78 2.18 -6.12; Cu -3.78 2.18 -6.12; C -6.76 -0.27 3.29; C -0.59 3.79 6.59; C -3.49 -1.91 6.59; C -3.69 1.78 6.59; C -4.07 0.44 6.59; Cu 5.03 -0.01 -6.11; Cu -5.04 -0.01 -6.11; C 4.64 0.10 6.59; Cu 1.26 0.72 -8.17; Cu -1.26 0.72 -8.17; Cu 0.00 -1.46 -8.18; C 5.03 1.44 6.59; C -5.43 0.10 6.59; Cu 0.00 2.90 -8.17; Cu 2.51 -1.46 -8.17; Cu -2.52 -1.46 -8.17; C 5.61 -0.91 6.59; Cu 2.52 2.90 -8.17; Cu -2.52 2.90 -8.17; Cu 3.78 0.72 -8.17; Cu -3.78 0.72 -8.17; Cu 0.00 -0.01 9.85; Cu 2.51 -0.01 9.85; Cu 1.25 2.17 9.85; Cu 1.25 -2.19 9.85; Cu -1.26 -2.19 9.85; Cu -1.27 2.17 9.85; Cu -2.52 -0.01 9.85; Cu -0.01 1.44 -10.21; Cu 1.25 -0.74 -10.22; Cu -1.27 -0.74 -10.22; Cu 6.29 0.72 -8.17; Cu -6.30 0.72 -8.17; Cu 2.51 1.44 -10.22; Cu -2.53 1.44 -10.22; Cu -0.01 -2.92 -10.22; Cu 3.77 2.17 9.85; Cu -0.01 4.35 9.85; Cu -3.78 2.17 9.85; Cu 1.25 3.62 -10.22; Cu -1.27 3.62 -10.22; Cu 3.77 -0.74 -10.22; Cu -3.78 -0.74 -10.22; Cu 5.03 -0.01 9.85; Cu -5.04 -0.01 9.85; Cu 5.03 1.44 -10.22; Cu -5.04 1.44 -10.22"}, "run_times": ["r²SCAN+rVV10 stresses of the perfect crystal, for its lattice, in the DFT code (1 atoms): 5 s on 16 vCPUs (AMD EPYC).", "relaxations with the learned potential PET-MAD, which propose the guest's sites, 3 runs (108 to 136 atoms): 124 to 456 s each on 16 vCPUs (AMD EPYC, Intel Xeon).", "r²SCAN+rVV10 relaxation, 18 runs (108 to 137 atoms): 95 to 2,272 s each on 8 vCPUs (AMD EPYC, Intel Xeon).", "r²SCAN+rVV10 single point, with a search for lower electronic states, in the DFT code, 10 runs (108 to 136 atoms): 357 to 1,396 s each on 16 vCPUs (AMD EPYC, Intel Xeon).", "rev-vdW-DF2 stresses of the perfect crystal, for its lattice, in the DFT code (1 atoms): 6 s on 16 vCPUs (AMD EPYC).", "rev-vdW-DF2 single point, with a search for lower electronic states, in the DFT code, 2 runs (108 atoms): 392 to 548 s each on 8 vCPUs (AMD EPYC).", "RPBE+D4 stresses of the perfect crystal, for its lattice, in the DFT code (1 atoms): 6 s on 16 vCPUs (AMD EPYC).", "RPBE+D4 single point, with a search for lower electronic states, in the DFT code, 2 runs (108 atoms): 416 to 452 s each on 8 vCPUs (AMD EPYC).", "rev-vdW-DF2 single point, with a search for lower electronic states, in the DFT code, 3 runs (136 to 137 atoms): 21 to 29 s each on one H100.", "rev-vdW-DF2 single point, with a search for lower electronic states, in the DFT code (136 atoms): 227 s on 16 vCPUs (AMD EPYC).", "RPBE+D4 single point, with a search for lower electronic states, in the DFT code, 3 runs (136 to 137 atoms): 20 to 28 s each on one H100.", "RPBE+D4 single point, with a search for lower electronic states, in the DFT code (136 atoms): 257 s on 16 vCPUs (AMD EPYC).", "r²SCAN+rVV10 single point, with a search for lower electronic states, in the DFT code, 3 runs (136 to 137 atoms): 49 to 97 s each on one H100.", "r²SCAN+rVV10 relaxation (137 atoms): 40 s on one H100.", "rev-vdW-DF2 single point, with a search for lower electronic states, in the DFT code (136 atoms): 24 s on one H200.", "RPBE+D4 single point, with a search for lower electronic states, in the DFT code (136 atoms): 29 s on one H200."]}